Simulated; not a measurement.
{"formula": "LiSi2As3", "space_group": "Cc", "property": "effective masses", "method": {"name": "r²SCAN without spin–orbit coupling or phonons, as the bare bands' conductivity masses, averaged over each edge's carriers at 300 K", "program": "The DFT code and BoltzTraP2 26.3.1", "known_error": "In our tests against HSE06 with spin–orbit coupling, r²SCAN's mean masses were 8% off for the electrons of 12 semiconductors and 13% off for the holes of nine, which were mostly too light."}, "notes": ["A carrier's mass is the harmonic mean over directions.", "The distance to the next band is the least at one k-point, among the states within 0.1 eV of the edge.", "Coordinates of k are in the reciprocal axes of the conventional cell."], "structure": {"cell": {"a": 6.758, "b": 11.993, "c": 6.653, "beta": 107.92}, "sites": [["Li", "4a", 0, 0.0748, 0], ["Si", "4a", 0.0032, 0.2572, 0.5114], ["Si", "4a", 0.4757, 0.0862, 0.5086], ["As", "4a", 0.113, 0.4244, 0.3856], ["As", "4a", 0.12, 0.1009, 0.3817], ["As", "4a", 0.1243, 0.2542, 0.8923]], "relaxed_in": "r²SCAN", "starting_structure": "a calculated one from the Alexandria database"}, "values": {"electron_mass_mₑ": 0.33, "electron_masses_by_direction_mₑ": {"along [101]": 0.15, "along b": 0.63, "along [10−1]": 0.98}, "electron_density_of_states_mass_mₑ": 0.79, "effective_density_of_conduction_states_at_300_K_per_cm3": 1.8e+19, "conduction_bottom_at": "near k = (0.33, 1, −0.33)", "distance_to_the_next_conduction_band_eV": 0.63, "hole_mass_mₑ": 0.4, "hole_masses_by_direction_mₑ": {"at 9° from the normal to the ab plane": 0.16, "along b": 0.99, "at 9° from a": 2.5}, "hole_density_of_states_mass_mₑ": 0.69, "effective_density_of_valence_states_at_300_K_per_cm3": 1.4e+19, "valence_top_at": "Γ", "distance_to_the_next_valence_band_eV": 0.19}, "ground_state": {"method": "r²SCAN", "program": "dft", "energy_above_hull_meV_per_atom": 32, "magnetic_order": "none"}, "notes_on_the_results": {"notes": ["The remaining notes are on the crystal's structure and ground state.", "At its size, the gap in r²SCAN is typically 20 to 40% too narrow, by our tests, and can be under half the real one."]}, "run_times": {"this_property": ["r²SCAN single point with band energies, 5 runs (12 atoms, 96 k-points): from 19 s (bands at 76 k-points) to 37 s (bands at 320 k-points) on 16 vCPUs (Intel Xeon), summing to 2.5 min.", "r²SCAN single point with band energies (12 atoms, 96 k-points, bands at 1 k-point): 26 s on 4 vCPUs (Intel Xeon).", "BoltzTraP2, band interpolation and Boltzmann transport (12 atoms, 4 bands, 581 irreducible k-points): 7 s on 4 vCPUs (AMD EPYC).", "Together these used 41 vCPU-minutes."]}}